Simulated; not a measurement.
{"formula": "Na5CeS4", "space_group": "Immm", "property": "effective masses", "method": {"name": "r²SCAN+rVV10 without spin–orbit coupling or phonons, as the bare bands' conductivity masses, averaged over each edge's carriers at 300 K", "program": "The DFT code and BoltzTraP2 26.3.1"}, "notes": ["A carrier's mass is the harmonic mean over directions.", "The distance to the next band is the least at one k-point, among the states within 0.1 eV of the edge.", "A density-of-states mass is that of one band with both spins which would hold as many carriers.", "The moments are held in their order, which a real crystal may have lost at 300 K. Another order, even of nearly the same energy, can halve or double a heavy mass.", "Values are capped at 50 mₑ. A heavier mass is only rough, and the interpolation's noise can make it far too light.", "Coordinates of k are in the reciprocal axes of the conventional cell.", "The remaining notes are on the crystal's structure and ground state.", "r²SCAN leaves the 4f electron of trivalent Ce at the Fermi level, which can make an insulator a metal. A partly filled 4f shell has several states in r²SCAN, and a calculation can end in one that is up to 0.1 eV per atom above the lowest.", "r²SCAN+rVV10 can choose the wrong magnetic order, or give one to a crystal that really has none."], "caution": "Some of these results are doubtful; see the notes after them.", "values": {"electron_mass_mₑ": 14, "electron_masses_by_direction_mₑ": {"along a": 6.9, "along b": 19, "along c": "over 50"}, "electron_density_of_states_mass_mₑ": 11, "effective_density_of_conduction_states_at_300_K_per_cm3": 9.2e+20, "conduction_bottom_at": "near k = (0.3, 0, 0)", "distance_to_the_next_conduction_band_of_its_spin_eV": 0.0, "distance_to_the_conduction_bottom_of_the_other_spin_eV": 0.18, "hole_mass_mₑ": "over 50", "hole_masses_by_direction_mₑ": {"along a": 28, "along b": "over 50", "along c": "over 50"}, "hole_density_of_states_mass_mₑ": 16, "effective_density_of_valence_states_at_300_K_per_cm3": 1.6e+21, "valence_top_at": "zone-boundary point k = (0.5, 0.5, 0)", "distance_to_the_next_valence_band_of_its_spin_eV": 1.74, "distance_to_the_valence_top_of_the_other_spin_eV": 1.74}, "structure": {"cell": {"a": 4.265, "b": 7.574, "c": 15.265}, "sites": [["Na", "2a", 0, 0, 0], ["Na", "8l", 0, 0.2309, 0.3239], ["Ce", "2d", 0.5, 0, 0.5], ["S", "4h", 0, 0.2531, 0.5], ["S", "4j", 0.5, 0, 0.3055]], "relaxed_in": "r²SCAN+rVV10", "starting_structure": "a calculated one from the Alexandria database"}, "ground_state": {"method": "r²SCAN+rVV10", "program": "dft", "energy_above_hull_meV_per_atom": 51, "magnetic_order": "ferromagnetic", "kind_of_order_is_decided_in_this_method": false}, "notes_on_the_results": {"notes": ["Electrons, whose edge lies at a point near k = (0.3, 0, 0): 6.92 mₑ along a, 19.0 along b and 76 along c, with a harmonic mean of 14.3. Their density-of-states mass, that of one band with both spins which would hold as many carriers as all their valleys do, is 11.1 mₑ. At the edge's own wavevector, the next band of its spin lies 0.16 eV higher. Among the states within 0.1 eV of the edge, that vertical distance falls to zero. The other spin's edge lies about 0.18 eV higher.", "Holes, whose edge lies at the zone-boundary point k = (0.5, 0.5, 0): 28.5 mₑ along a, 780 along b and 2600 along c, with a harmonic mean of 81. Their density-of-states mass, that of one band with both spins which would hold as many carriers as all their valleys do, is 15.8 mₑ. At the edge's own wavevector, the next band of its spin lies 2.10 eV lower. Among the states within 0.1 eV of the edge, that vertical distance falls to about 1.74 eV. The other spin's edge lies about 1.74 eV lower.", "HSE06 puts the conduction bottom at Γ, so the electrons' masses may differ from these.", "The gap of these bands, 0.99 eV, is well under HSE06's, 3.32, so their edges may be other states than the real ones, or have other shapes.", "The conduction band may be cerium's 4f, which r²SCAN misplaces.", "The remaining notes are on the crystal's structure and ground state.", "The magnetic order is undecided, since the lowest states are too close to rank with confidence.", "The gap depends on the order: in r²SCAN+rVV10 and on the same k-points, another state, with opposed spins and no net moment, has a gap that is 0.08 eV wider.", "Beside the open 4f shell of trivalent Ce, the gap in r²SCAN+rVV10 usually opens at the 4f levels, and one of this size was typically a third of HSE06's in our tests."], "on_the_method": {"known_error": "We have no test on magnets or on bands as narrow as its electrons' and holes', whose masses depend strongly on the functional, and whose real carriers often hop as small polarons."}}, "run_times": {"this_property": ["r²SCAN+rVV10 single point with band energies, 6 runs (10 atoms, 192 k-points, spin-polarised): from 24 s (bands at 51 k-points) to 74 s (bands at 320 k-points) on 16 vCPUs (Intel Xeon), summing to 5.0 min.", "BoltzTraP2, band interpolation and Boltzmann transport (10 atoms, 6 bands, 413 irreducible k-points): 5 s on 4 vCPUs (AMD EPYC).", "Together these used 80 vCPU-minutes."]}}